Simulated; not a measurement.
{"formula": "SrIn4", "space_group": "C2/m", "property": "surface energy and work function", "of": {"face": "(0 0 1)", "terminations": ["In, with In at 0.27 Å and In at 1.38 Å beneath it as cut", "Sr, with In at 0.72 Å beneath it as cut"]}, "method": {"name": "r²SCAN on a slab", "program": "dft", "known_error": "In our r²SCAN tests, work functions were 0.2 eV too low on average and up to 0.7 (37 faces of 16 crystals), and five elements' mean surface energies within 21% of measurement; compounds' are untested."}, "notes": ["The surface stress is rough: in our test on one face of a metal, it went from 0.8 to 1.9 N/m with the mesh and the thickness.", "The cut breaks 18.9 Sr–In (3.53 to 3.79 Å) and 6.3 In–In (2.93 to 2.94 Å) bonds per nm², for the two new faces together.", "The slab's two sides differ, so its energy and stress are their means, and any pair of numbers is in the order of the terminations.", "The slab is bare and stoichiometric. A learned potential (PET-OMat) chose its cut and starting positions, from which r²SCAN relaxed it, with its middle held. A reconstruction may have been missed, and no other thickness was tried."], "values": {"mean_surface_energy_J_per_m2": 0.62, "work_function_eV": [4.2, 2.85], "mean_tensile_surface_stress_averaged_over_directions_N_per_m": 1.3, "outer_atoms_move_out_from_slab_middle_A": [{"In": -0.03}, {"Sr": -0.14}]}, "structure": {"cell": {"a": 12.348, "b": 5.134, "c": 9.956, "beta": 115.39}, "sites": [["Sr", "4i", 0.1597, 0, 0.2143], ["In", "4i", 0.1479, 0, 0.562], ["In", "4i", 0.1648, 0, 0.8656], ["In", "4i", 0.4273, 0, 0.5918], ["In", "4i", 0.4306, 0, 0.0852]], "relaxed_in": "r²SCAN", "starting_structure": "a calculated one from the Materials Project", "slab": {"atoms": 20, "thickness_A": 18.0, "surface_cell": {"a": 5.13, "b": 6.69, "gamma": 112.6}}}, "ground_state": {"method": "r²SCAN", "program": "dft", "energy_above_hull_meV_per_atom": 0, "magnetic_order": "none"}, "notes_on_the_results": {"notes": ["Another cut of this face gives 0.67 J/m²."]}, "run_times": {"this_property": ["The learned potential PET-OMat, first guess at the structure, which DFT may not use (10 atoms): 9 s on 4 vCPUs (AMD EPYC).", "The learned potential PET-OMat, screening and relaxations of candidate slabs, 4 runs (at most 112 atoms): from 48 s (1 face) to 4.0 min (14 faces) on 16 vCPUs, summing to 7.1 min.", "r²SCAN relaxation in a fixed cell, 4 runs (cell with vacuum): from 53 s (20 atoms, 64 k-points, 9 steps) to 61 s (20 atoms, 64 k-points, 7 steps) on 16 vCPUs (AMD EPYC), summing to 3.8 min.", "r²SCAN single point, 7 runs: from 26 s (20 atoms, 121 k-points, cell with vacuum) to 79 s (50 atoms, 30 k-points, cell with vacuum) on 16 vCPUs, summing to 5.7 min.", "Together these used 4.4 vCPU-hours.", "These runs were for 4 cuts of its faces together."]}}